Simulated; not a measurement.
{"formula": "Fe2(TeO3)Cl2", "space_group": "P2_1/m", "property": "relaxed structure and formation energy", "method": {"name": "r²SCAN+U+rVV10 (U = 2.5 eV on Fe)", "program": "dft", "known_error": "On oxides and halides with a U in our tests, it missed measured formation enthalpies by 0.03 eV per atom and volumes by 2% on average. Its competing phases and elements may have used any of our builds. Put on one zero, their energies agreed within 0.13 meV per atom in nine of ten, but about one magnetic run in fifty ended in another state."}, "notes": ["A learned potential took the relaxation's first steps, and DFT finished it. No distortion of lower symmetry was looked for, except any that an order of spins or orbitals brings, so the crystal may be unstable against one.", "The values with spin–orbit coupling rest on a further run, with no atom moved and the spins started along c. All the others leave it out.", "The hull is built from a list of measured and predicted phases of these elements, in the same method. Most of those were relaxed by a learned potential and then loosely by DFT, which in a few left the potential's cell as it was.", "The energies of the metals with a U, and of O₂, F₂ and Cl₂, each have a shift that is fitted to measured formation enthalpies.", "A label such as Fe1 counts that element's sites, in the structure's order.", "The formation energy is relative to Fe's fitted energy, O₂'s fitted energy, trigonal Te and Cl₂'s fitted energy.", "Our list of phases has no other structure of this formula, so none was compared.", "Its gap is called direct or indirect in the zone of the magnetic cell, which is twice as large as the crystal's primitive cell and folds its bands.", "In our tests on oxides, the gap in r²SCAN with a U missed measured ones by 0.5 eV on average, and was about as often too wide as too narrow.", "r²SCAN+U+rVV10 can choose the wrong magnetic order, or give one to a crystal that really has none."], "caution": "Some of these results are doubtful; see the notes after them.", "structure": {"cell": {"a": 5.141, "b": 6.732, "c": 8.122, "beta": 105.84}, "sites": [["Fe", "2a", 0, 0, 0], ["Fe", "2e", 0.2677, 0.25, 0.7886], ["O", "2e", 0.2695, 0.25, 0.0784], ["O", "4f", 0.2447, 0.5406, 0.8417], ["Te", "2e", 0.6047, 0.25, 0.2567], ["Cl", "2e", 0.1644, 0.25, 0.4853], ["Cl", "2e", 0.7492, 0.25, 0.7822]], "relaxed_in": "r²SCAN+U+rVV10 (U = 2.5 eV on Fe)", "before_relaxation": {"source": "a guess, made by putting other elements into another crystal's structure, and relaxing or resizing it with learned potentials", "space_group": "P2_1/m", "cell": {"a": 5.102, "b": 6.706, "c": 8.259, "beta": 105.86}, "sites": [["Fe", "2a", 0, 0, 0], ["Fe", "2e", 0.2531, 0.25, 0.79], ["O", "2e", 0.2669, 0.25, 0.0761], ["O", "4f", 0.2412, 0.5407, 0.8408], ["Te", "2e", 0.6034, 0.25, 0.2545], ["Cl", "2e", 0.1614, 0.25, 0.4934], ["Cl", "2e", 0.7404, 0.25, 0.7918]]}}, "values": {"formation_energy_eV_per_atom": -1.317, "energy_above_hull_meV_per_atom": 5, "band_gap_eV": 2.68, "gap_is_direct": true, "least_direct_gap_eV": 2.68, "density_g_per_cm3": 4.4, "volume_Å3_per_atom": 16.9, "magnetic_order": "antiferromagnetic", "kind_of_order_is_decided_in_this_method": true, "net_moment_μB_per_formula_unit": 0.0, "formation_energy_with_spin_orbit_eV_per_atom": -1.31, "band_gap_with_spin_orbit_eV": 2.64, "dimensions_of_bonding": 2, "is_polar": false, "nearest_neighbours_Å": {"O–Te": 1.89, "Fe–O": 2.01, "Fe–Cl": 2.37}, "neighbours": {"Fe1": "4 O (2 at 2.05 and 2 at 2.16 Å) and 2 Cl at 2.53 Å [FeO₄Cl₂ octahedron, angles 80 to 100°]", "Fe2": "3 O (2 at 2.01 and 1 at 2.35 Å, the nearest two 153° apart) and 3 Cl (1 at 2.37, 1 at 2.49 and 1 at 2.65 Å) [FeO₃Cl₃ octahedron, uneven bonds, angles 75 to 107°]", "O1": "1 Te at 1.92 Å and 3 Fe (2 at 2.16 and 1 at 2.35 Å)", "O2": "1 Te at 1.89 Å and 2 Fe at 2.01 and 2.05 Å", "Te": "3 O (2 at 1.89 and 1 at 1.92 Å) [TeO₃ trigonal pyramid]", "Cl1": "1 Fe at 2.37 Å", "Cl2": "4 Fe (1 at 2.49, 2 at 2.53 and 1 at 2.65 Å)"}, "shortest_distances_of_other_pairs_Å": {"Fe–Fe": 2.99}, "lowest_mixture_of_other_formulas": [{"formula": "Fe2O3", "space_group": "R-3c", "share_of_atoms": 0.35, "formation_energy_eV_per_atom": -1.715, "structure_is_from": "the Materials Project"}, {"formula": "FeCl2", "space_group": "C2/m", "share_of_atoms": 0.33, "formation_energy_eV_per_atom": -1.217, "structure_is_from": "the Materials Project"}, {"formula": "Te6O11Cl2", "space_group": "Cmcm", "share_of_atoms": 0.285, "formation_energy_eV_per_atom": -1.125, "structure_is_from": "the Materials Project"}, {"formula": "Te", "share_of_atoms": 0.035}], "energy_above_that_mixture_meV_per_atom": 5}, "notes_on_the_results": {"notes": ["Through its 4 O and 2 Cl, Fe1 shares faces with 2 Fe, edges with 2 Fe, and corners with 2 Fe (Fe–Cl–Fe 108°) and 4 Te. Through its 3 O and 3 Cl, Fe2 shares faces with 2 Fe, and corners with 4 Fe (Fe–Cl–Fe 108 to 178°) and 3 Te. Through its 3 O, Te shares corners with 7 Fe.", "The strongest bonds, judged by their lengths, form layers, and the shortest contact between those is Te–Cl at 2.97 Å.", "Occupations of the d shells' natural orbitals, out of 1 for each spin, with U = 2.5 eV on Fe: Fe1, majority 1.00 × 3, 0.99, 0.98 and minority 0.99, 0.13, 0.08, 0.04, 0.03; Fe2, majority 1.00 × 3, 0.99 × 2 and minority 0.98, 0.14, 0.08, 0.05, 0.04.", "The electrons with a U may settle in several states, and this is the lowest that a search found in this cell."]}, "run_times": {"relaxation_and_ground_state": ["The learned potential PET-OMat, first guess at the structure, which DFT may not use (16 atoms): 10 s on 4 vCPUs (Intel Xeon).", "r²SCAN+U+rVV10 single point, 8 runs (16 atoms): from 7 s (36 k-points, light settings) to 37 s (36 k-points, spin-polarised, light settings) on 4 vCPUs (Intel Xeon), summing to 3.0 min.", "r²SCAN+U+rVV10 single point, 16 runs (spin-polarised, light settings): from 7 s (16 atoms, 48 k-points) to 20 s (32 atoms, 18 k-points) on 16 vCPUs, summing to 3.3 min.", "r²SCAN+U+rVV10 search for the lowest filling of the orbitals (16 atoms, 12 k-points, spin-polarised, light settings): 2.5 min on 4 vCPUs (Intel Xeon).", "r²SCAN+U+rVV10 search for the lowest filling of the orbitals (32 atoms, 9 k-points, spin-polarised, light settings): 25 s on 16 vCPUs (AMD EPYC).", "r²SCAN+U+rVV10 relaxation, 5 runs (spin-polarised): from 22 s (16 atoms, 36 k-points, 9 steps) to 84 s (32 atoms, 72 k-points, 2 steps) on 16 vCPUs, summing to 3.9 min.", "r²SCAN+U+rVV10 single point with band energies, 3 runs (32 atoms, spin-polarised): from 32 s (12 k-points, bands at 13 k-points) to 66 s (72 k-points, bands at 56 k-points) on 16 vCPUs, summing to 2.3 min.", "r²SCAN+U+rVV10+SOC single point with band energies (32 atoms, 12 k-points, bands at 13 k-points): 39 s on 16 vCPUs (AMD EPYC).", "Together these used 3.2 vCPU-hours."]}}